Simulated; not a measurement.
{"formula": "K2ThNpTe4", "space_group": "P2/m", "property": "relaxed structure and formation energy", "method": {"name": "r²SCAN+rVV10", "program": "dft", "known_error": "On compounds of Pa to Cm in our tests, with or without rVV10, it missed over 50 measured formation enthalpies by 0.07 to 0.08 eV per atom and 147 volumes by 2.2% on average. Its competing phases and elements may have used any of our builds."}, "notes": ["A learned potential took the relaxation's first steps, and DFT finished it. No distortion of lower symmetry was looked for, except any that an order of spins or orbitals brings, so the crystal may be unstable against one.", "In our tests the cohesive energies of Th to Cm missed by up to 1 eV per atom.", "The states at the Fermi level are averaged over about 0.1 eV.", "A label such as K1 counts that element's sites, in the structure's order.", "The formation energy is relative to bcc K, fcc Th, α-Np and trigonal Te.", "Our list of phases has no other structure of this formula, so none was compared.", "A partly filled 5f shell has several states in r²SCAN, and a calculation can end in one that is up to 0.1 eV per atom above the lowest, with another gap and another ranking of the magnetic orders. In our tests, r²SCAN's volumes for metals with moments on uranium, plutonium or americium ran from 6% too small to 15% too large.", "The moments on neptunium are the spins alone, without the orbital moment, which opposes the spin and is usually as large or larger. The real moments on neptunium, and their order, may be quite different, and in many such metals they vanish.", "Thorium and neptunium have no stable isotopes, so this crystal is radioactive.", "DFT can miss strong correlation in the 5f bands of neptunium, so the real states at the Fermi level may be quite different.", "r²SCAN+rVV10 can give a metal moments that are too large, or that the real one lacks, and can choose the wrong order."], "values": {"formation_energy_eV_per_atom": -1.404, "energy_above_hull_meV_per_atom": 25, "cohesive_energy_eV_per_atom": 4.29, "band_gap_eV": 0.0, "states_at_fermi_level_per_eV_per_atom": 0.56, "unenhanced_sommerfeld_coefficient_mJ_per_K2_per_mol_of_atoms": 1.32, "density_g_per_cm3": 6.07, "volume_Å3_per_atom": 36.16, "magnetic_order": "antiferromagnetic", "kind_of_order_is_decided_in_this_method": true, "net_moment_μB_per_formula_unit": 0.0, "formation_energy_with_spin_orbit_eV_per_atom": -1.373, "band_gap_with_spin_orbit_eV": 0.0, "states_at_fermi_level_with_spin_orbit_per_eV_per_atom": 0.54, "dimensions_of_bonding": 3, "is_polar": false, "nearest_neighbours_Å": {"Th–Te": 3.16, "Np–Te": 3.18, "K–Te": 3.46}, "neighbours": {"K1": "6 Te (2 at 3.46 and 4 at 3.47 Å) [KTe₆ octahedron, angles 81 to 99°]", "K2": "6 Te (4 at 3.47 and 2 at 3.48 Å) [KTe₆ octahedron, angles 81 to 99°]", "Th": "6 Te (2 at 3.16 and 4 at 3.18 Å) [ThTe₆ octahedron]", "Np": "6 Te at 3.18 Å [NpTe₆ octahedron]", "Te1": "2 Th at 3.18 Å, 1 Np at 3.18 Å and 3 K (1 at 3.46 and 2 at 3.47 Å)", "Te2": "1 Th at 3.16 Å, 2 Np at 3.18 Å and 3 K (2 at 3.47 and 1 at 3.48 Å)"}, "lowest_mixture_of_other_formulas": [{"formula": "KNpTe2", "space_group": "R-3m", "share_of_atoms": 0.5, "formation_energy_eV_per_atom": -1.435, "structure_is_from": "Alexandria"}, {"formula": "K2ThTe3", "space_group": "C2/m", "share_of_atoms": 0.375, "formation_energy_eV_per_atom": -1.471, "structure_is_by_analogy": true}, {"formula": "ThTe", "space_group": "Pm-3m", "share_of_atoms": 0.125, "formation_energy_eV_per_atom": -1.277, "structure_is_from": "the Materials Project"}], "energy_above_that_mixture_meV_per_atom": 25}, "structure": {"cell": {"a": 7.84, "b": 4.506, "c": 8.586, "beta": 107.49}, "sites": [["K", "1a", 0, 0, 0], ["K", "1e", 0.5, 0.5, 0], ["Th", "1f", 0, 0.5, 0.5], ["Np", "1g", 0.5, 0, 0.5], ["Te", "2m", 0.2399, 0, 0.7216], ["Te", "2n", 0.258, 0.5, 0.2795]], "relaxed_in": "r²SCAN+rVV10", "before_relaxation": {"source": "a calculated one from the Alexandria database", "space_group": "P2/m", "cell": {"a": 7.869, "b": 4.539, "c": 8.723, "beta": 107.47}, "sites": [["K", "1a", 0, 0, 0], ["K", "1e", 0.5, 0.5, 0], ["Th", "1f", 0, 0.5, 0.5], ["Np", "1g", 0.5, 0, 0.5], ["Te", "2m", 0.238, 0, 0.7171], ["Te", "2n", 0.2609, 0.5, 0.2865]]}}, "notes_on_the_results": {"notes": ["The values with spin–orbit coupling rest on a further run, with no atom moved and the spins started along c. All the others leave it out. With Pa to Cm we haven't tested the coupling's effect on the formation energy against measurement, and it can differ much between functionals and between programs. The coupling's change in the states at the Fermi level is only rough, above all near a band's edge, since its tetrahedra aren't corrected for the bands' curvature.", "The hull is built from a list of measured and predicted phases of these elements, in the same method. Most of those were relaxed by a learned potential and then loosely by DFT, which in a few left the potential's cell as it was. Where a further search of such a phase's structure and magnetic order ended lower and lowers the hull, that result counts.", "Through its 6 Te, Th shares edges with 2 Th and 4 Np. Through its 6 Te, Np shares edges with 4 Th and 2 Np. That count leaves out K."]}, "run_times": {"relaxation_and_ground_state": ["The learned potential PET-OMat, first guess at the structure, which DFT may not use (8 atoms): 9 s on 4 vCPUs (AMD EPYC).", "r²SCAN+rVV10 single point (8 atoms, 32 k-points, spin-polarised): 50 s on 4 vCPUs (AMD EPYC).", "r²SCAN+rVV10 single point, 13 runs (spin-polarised, light settings): from 12 s (8 atoms, 120 k-points) to 57 s (16 atoms, 60 k-points) on 16 vCPUs, summing to 5.6 min.", "r²SCAN+rVV10 relaxation, 4 runs (spin-polarised): from 2.2 min (8 atoms, 288 k-points, 4 steps) to 4.7 min (16 atoms, 189 k-points, 4 steps) on 16 vCPUs, summing to 15 min.", "r²SCAN+rVV10 single point with band energies (16 atoms, 189 k-points, bands at 114 k-points, spin-polarised): 4.2 min on 16 vCPUs (AMD EPYC).", "r²SCAN+rVV10 single point with density of states (16 atoms, 48 k-points, 384-point k-mesh for the density of states, spin-polarised): 2.8 min on 16 vCPUs (Intel Xeon).", "r²SCAN+rVV10+SOC single point with density of states (16 atoms, 48 k-points, 384-point k-mesh for the density of states): 14 min on 16 vCPUs (AMD EPYC).", "Together these used 11 vCPU-hours."]}}